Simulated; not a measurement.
{"formula": "V12CuGa3", "space_group": "Pmmm", "property": "a calculation that gave no result", "of": {"calculation": "magnetocrystalline anisotropy", "settings": {"functional": "r2SCAN", "self-consistent": false}}, "method": {"name": "magnetocrystalline anisotropy, for the crystal as relaxed in r²SCAN", "program": "dft"}, "notes": ["The remaining notes are on the crystal's structure and ground state.", "r²SCAN can give a metal moments that are too large, or that the real one lacks, and can choose the wrong order."], "caution": "The crystal's structure or ground state is in some doubt; see the notes after the results.", "structure": {"cell": {"a": 4.772, "b": 4.777, "c": 9.574}, "sites": [["V", "2m", 0, 0.2537, 0], ["V", "2n", 0, 0.2486, 0.5], ["V", "2s", 0.5, 0, 0.1209], ["V", "2s", 0.5, 0, 0.3721], ["V", "4x", 0.2517, 0.5, 0.2472], ["Cu", "1f", 0.5, 0.5, 0], ["Ga", "1h", 0.5, 0.5, 0.5], ["Ga", "2q", 0, 0, 0.25]], "relaxed_in": "r²SCAN", "starting_structure": "a calculated one from the Alexandria database"}, "ground_state": {"method": "r²SCAN", "program": "dft", "energy_above_hull_meV_per_atom": 36, "magnetic_order": "antiferromagnetic"}, "notes_on_the_results": {"notes": ["The anisotropy is not settled, since the spins' response to spin–orbit coupling comes out unstable. An unstable response may be the method's fault, or the calculated collinear order may be no minimum.", "The remaining notes are on the crystal's structure and ground state.", "In its magnetic order, a distortion shifts atoms by up to 0.07 Å, which is averaged out in the structure that is given."]}, "run_times": {"this_calculation": ["r²SCAN single point with force-theorem magnetic anisotropy, stopped by an error, 3 runs (16 atoms, 160 k-points, spin-polarised): 5.1 to 14 min each on 16 vCPUs (AMD EPYC), summing to 24 min."]}}